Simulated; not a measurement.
{"formula": "AgGaS2", "space_group": "Pna2_1", "property": "point defect", "of": {"defect": "S vacancy", "site": ["S", "4a", 0.1001, 0.1404, 0.6097]}, "method": {"name": "DD-RSH-CAM supercell at one k-point, with the atoms held where r²SCAN left them after a search in PBEsol, and corrected for its size", "program": "VASP 6.6.1, with our DFT code for the band gap and the permittivities, and pydefect 0.10.1 for the correction", "known_error": "Seven anion vacancies' levels were 0.2 eV from measured ones on average."}, "notes": ["Only the nearest neighbours are listed, so longer bonds may be left out.", "The remaining notes are on the crystal's structure and ground state.", "r²SCAN puts Cu's and Ag's filled d levels too high, so such a compound's gap is typically 0.6 to 1.1 eV too narrow, and can close."], "caution": "Some of these results are doubtful; see the notes after them.", "structure": {"cell": {"a": 6.631, "b": 8.043, "c": 6.478}, "sites": [["Ag", "4a", 0.0856, 0.1263, 0], ["Ga", "4a", 0.0689, 0.6261, 0.008], ["S", "4a", 0.0589, 0.6083, 0.6545], ["S", "4a", 0.1001, 0.1404, 0.6097]], "relaxed_in": "r²SCAN", "starting_structure": "a guess, made by putting other elements into another crystal's structure, and relaxing or resizing it with learned potentials"}, "values": {"host_band_gap_eV": 2.95, "stable_charges": [2, 0, -1, -2], "transition_levels": [{"charges": "+2/0", "above_valence_band_eV": 1.28, "below_conduction_band_eV": 1.67}, {"charges": "0/-1", "above_valence_band_eV": 2.48, "below_conduction_band_eV": 0.47}, {"charges": "-1/-2", "above_valence_band_eV": 2.83, "below_conduction_band_eV": 0.11}]}, "ground_state": {"method": "r²SCAN", "program": "our DFT code", "energy_above_hull_meV_per_atom": 0, "magnetic_order": "none"}, "notes_on_the_results": {"notes": ["Charges from +2 to −2 were calculated, in a supercell of 64 atoms whose images lie 12.3 Å apart. There, at one mean-value k-point, away from Γ, VASP relaxed 14 defect structures with PBEsol, and then, with r²SCAN, the best at each charge that the defect held. A relaxation stops, often at its first step in the second functional, once it is predicted to gain under 4 meV more in the first or 8 meV in the second, and that gain is counted. One that runs out of steps may have up to 50 meV left. The size correction (after Kumagai and Oba) uses a static permittivity of 8.7 to 9.1 by axis. Of two sites it is on the one that is lowest at a charge of +2, by 0.43 eV in PBEsol. Its other charges were started only there, and on another site its levels may differ.", "VASP then ran DD-RSH-CAM on six of the defect's structures and on the perfect cell, with the atoms held. Those are the states that were stable in r²SCAN or might become so, and the hybrid hasn't tested any other charge. The valence-band top is the perfect cell's highest level, moved by r²SCAN's step from its k-point to the true top, and the gap of 2.9 eV is DD-RSH-CAM's by our DFT code. DD-RSH-CAM's share of exact exchange falls from 100% at short range to 16% at long range, which is the inverse of the crystal's electronic permittivity, and is half way between at 0.4 Å.", "As the Fermi level rises through the gap, the defect's charge goes from +2 to 0, then −1, then −2. (+2/0) lies 1.28 eV above the valence-band top and 1.67 eV below the conduction-band bottom. It takes more than one electron at once (negative U), and there the charge +1 lies 0.83 eV higher. (0/−1) lies 2.48 eV above the valence-band top and 0.47 eV below the conduction-band bottom. (−1/−2) lies 2.83 eV above the valence-band top and 0.11 eV below the conduction-band bottom.", "Counting from the valence-band top, the study from r²SCAN's energies, in HSE06's gap of 2.4 eV, has (+2/0) at 0.92 eV; (0/−1) at 1.78 eV; (−1/−2) at 2.33 eV. That puts (+2/0) 1.46 eV, (0/−1) 0.61 eV and (−1/−2) 0.05 eV below HSE06's conduction-band bottom.", "At a charge of +2, its 2 nearest Ga (at first 2.29 Å away) move about 0.85 Å outwards, and its 2 nearest Ag (at first 2.53 to 2.57 Å away) move about 0.75 Å outwards. At a charge of 0, its 2 nearest Ga (at first 2.29 Å away) move about 0.45 Å inwards, and its 2 nearest Ag (at first 2.53 to 2.57 Å away) move about 0.7 Å outwards. At a charge of −1, with one unpaired electron and 44% of the atoms' spin on two Ga, one Ag atom nearby moves 1.3 Å towards the site, and then has 2 Ga at 2.63 to 2.75 Å, 2 Ag at 2.73 to 3.38 Å and 2 S at 2.76 to 2.87 Å, while one other Ag atom moves 0.8 Å towards the site. At a charge of −2, one Ag atom nearby moves 1.3 Å towards the site, and then has 2 Ga at 2.53 to 2.75 Å, 2 S at 2.70 to 2.91 Å and 1 Ag at 2.75 Å, while one other Ag atom moves 0.8 Å towards the site.", "That near the conduction-band bottom, and at so high a charge, (−1/−2) may not lie in the gap at all, given the error of the correction for the cell's size.", "Another form of this crystal is 3 meV per atom lower, so this one may be unstable to a distortion that this supercell can't hold."]}, "run_times": {"this_property": ["Our DFT code, r²SCAN DFPT permittivity and Born charges with their ground state (16 atoms, 48 k-points, further k-points of its own for the field's response): 54 s on 16 vCPUs (AMD EPYC).", "Our DFT code, RPA@r²SCAN dielectric matrix at one q-point with its ground state (16 atoms, 2 k-points, 1,441 empty bands, 150 eV screening cutoff): 43 s on 16 vCPUs (AMD EPYC).", "Our DFT code, DD-RSH-CAM single point (16 atoms, 36 k-points): 1.9 min on 16 vCPUs (AMD EPYC).", "Our DFT code, DD-RSH-CAM's screened stand-in single point with band energies (16 atoms, 36 k-points, bands at 1 k-point): 2.3 min on 16 vCPUs (AMD EPYC).", "Our DFT code, r²SCAN single point (16 atoms, 36 k-points): 17 s on 4 vCPUs (AMD EPYC).", "Our DFT code, HSE06 single point with band energies (16 atoms, 36 k-points, bands at 1 k-point): 1.8 min on 16 vCPUs (AMD EPYC).", "Our DFT code, r²SCAN single point with band energies (16 atoms, 64 k-points, bands at 4 k-points): 21 s on 4 vCPUs (AMD EPYC).", "Our DFT code, r²SCAN DFPT Γ-point phonons, permittivity and Born charges with their ground state (16 atoms, 48 k-points, further k-points of its own for the field's response): 1.9 min on 16 vCPUs (AMD EPYC).", "pydefect, finite-size charge corrections, 24 runs: 2 s each on 4 vCPUs (Intel Xeon), summing to 48 s.", "Its runs, timed or not, include those on the perfect crystal, and the semilocal search for the defect's structures."]}}